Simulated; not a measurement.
{"formula": "Sc4Mg5Ag2", "space_group": "P2/m", "property": "plasma frequency and Fermi velocity", "method": {"name": "r²SCAN", "program": "The DFT code and BoltzTraP2 26.3.1", "known_error": "In our tests on 28 metals, its plasma frequencies missed the measured ones by 13% in the median and were mostly too high, most of all in the magnets Fe and FeSn, at 1.7 and 2.6 times the measured."}, "notes": ["BoltzTraP2 interpolated the bands from 4553 irreducible k-points. The sums over the Fermi surface are at 300 K, without spin–orbit coupling. The plasma frequency is Drude's, unscreened. All electrons are taken to have one mean free path λ, which isn't calculated. Correlations that make electrons heavier are left out."], "values": {"plasma_frequency_eV": 3.25, "rms_fermi_velocity_1e5_m_per_s": 3.35, "resistivity_times_mean_free_path_1e-16_ohm_m2": 16.9, "lowest_plasma_frequency_eV": 2.69, "highest_plasma_frequency_eV": 3.79, "resistivity_times_mean_free_path_along_best_axis_1e-16_ohm_m2": 13.5, "resistivity_times_mean_free_path_along_worst_axis_1e-16_ohm_m2": 23.2}, "structure": {"cell": {"a": 7.665, "b": 3.25, "c": 9.916, "beta": 92.7}, "sites": [["Sc", "2m", 0.2566, 0, 0.5525], ["Sc", "2m", 0.3413, 0, 0.1231], ["Mg", "1b", 0, 0.5, 0], ["Mg", "2n", 0.0588, 0.5, 0.3076], ["Mg", "2n", 0.3066, 0.5, 0.8371], ["Ag", "2n", 0.4365, 0.5, 0.3602]], "relaxed_in": "r²SCAN", "starting_structure": "a calculated one from the Alexandria database"}, "ground_state": {"method": "r²SCAN", "program": "dft", "energy_above_hull_meV_per_atom": 65, "magnetic_order": "none"}, "notes_on_the_results": {"notes": ["The plasma frequency is 3.79 eV along b, 3.16 normal to the bc plane and 2.69 along c, with a root mean square of 3.25. On their own k-mesh, these sums have 0.81 states per eV and atom at the Fermi level.", "The resistivity times λ is 13.5 × 10⁻¹⁶ Ω m² along b, 16.6 normal to the bc plane and 23.2 along c, with a harmonic mean of 16.9."]}, "run_times": {"this_property": ["r²SCAN single point with band energies, 13 runs (11 atoms, 180 k-points): from 11 s (bands at 84 k-points) to 33 s (bands at 1,139 k-points) on 16 vCPUs (AMD EPYC), summing to 4.5 min.", "BoltzTraP2, band interpolation and Boltzmann transport, 4 runs (11 atoms): from 2 s (9 bands, 84 irreducible k-points) to 16 s (10 bands, 1,703 irreducible k-points) on 4 vCPUs (AMD EPYC), summing to 25 s.", "BoltzTraP2, band interpolation and Boltzmann transport (11 atoms, 10 bands, 4,553 irreducible k-points): 48 s on 32 vCPUs (AMD EPYC).", "Together these used 1.7 vCPU-hours."]}}